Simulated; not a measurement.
{"formula": "Bi2Ga4O9", "space_group": "Pbam", "property": "orbital make-up of the electronic states", "method": {"name": "r²SCAN, with Löwdin's projections of the states", "program": "our DFT code", "known_error": "In our tests on 61 crystals, our DFT code and VASP agreed within 0.05 eV on a centre and 1 point on a share nine times in ten, but another choice of orbitals often changes a share by 10 to 60% of itself, and typically moves a centre by 0.1 eV, or by 0.3 for an early metal's d and 0.7 for a metal's p."}, "notes": ["Our DFT code projects the states on free atoms' orbitals, made orthogonal by Löwdin's method, and our own script averages over energy, so counts and shares are approximate.", "A shell's centre is the mean energy of the middle 80% of its filled states, over all its element's atoms, and its marks are the means around their 10% and 90% points. Its count includes its share of the bonds, so a formally empty shell has one too.", "What a shell has below the lowest energy that is counted, as in the 2s bands of N, O and F, is left out, so its count can be short.", "Energies are from the valence-band top, and states are counted down to −12 eV, or −17 for Bi 6s and Ga 4s. A shell may have gaps between its marks, so its centre is a mean and needn't be a level. Weight in a distant band can pull a mark far out, and the centre too.", "The shares of the highest filled and the lowest empty state are means over any states that are degenerate with them. Those within 0.3 eV can differ, since a flatter band nearby can outweigh that state.", "The rest of the states lies in shells that aren't named, such as most elements' outer s, or in no orbital, as between the atoms.", "These states are calculated without spin–orbit coupling, which would split Bi 6p.", "The remaining notes are on the crystal's structure and ground state.", "With spin–orbit coupling a gap in r²SCAN is usually too narrow, so it needn't be nearer the real one than the gap without."], "caution": "The crystal's structure or ground state is in some doubt; see the notes after the results.", "structure": {"cell": {"a": 7.965, "b": 8.311, "c": 5.906}, "sites": [["Bi", "4g", 0.1748, 0.3297, 0], ["Ga", "4e", 0, 0, 0.2582], ["Ga", "4h", 0.1492, 0.6632, 0.5], ["O", "2d", 0, 0.5, 0.5], ["O", "4g", 0.1473, 0.0685, 0], ["O", "4h", 0.1321, 0.0927, 0.5], ["O", "8i", 0.1301, 0.7929, 0.2433]], "relaxed_in": "r²SCAN", "starting_structure": "a calculated one from the Materials Project"}, "values": {"filled_shells": {"Bi 6s": {"electrons_per_atom": 1.7, "centre_eV": -7.85, "lower_mark_eV": -9.5, "upper_mark_eV": -1.0}, "Bi 6p": {"electrons_per_atom": 1.4, "centre_eV": -2.99, "lower_mark_eV": -4.8, "upper_mark_eV": -0.8}, "Ga 4s": {"electrons_per_atom": 0.5, "centre_eV": -5.52, "lower_mark_eV": -7.1, "upper_mark_eV": -3.5}, "Ga 4p": {"electrons_per_atom": 0.8, "centre_eV": -3.29, "lower_mark_eV": -5.3, "upper_mark_eV": -1.5}, "O 2p": {"electrons_per_atom": 5.0, "centre_eV": -2.17, "lower_mark_eV": -5.2, "upper_mark_eV": -0.4}}, "shares_within_0.3_eV_of_the_valence_band_top_percent": {"O 2p": 88, "Bi 6s": 6, "Bi 6p": 4, "Ga 4p": 1, "the rest": 2}, "shares_within_0.3_eV_of_the_conduction_band_bottom_percent": {"Bi 6p": 58, "O 2p": 15, "Ga 4p": 6, "Ga 4s": 6, "the rest": 14}, "shares_of_the_highest_filled_state_percent": {"O 2p": 81, "Bi 6s": 11, "Bi 6p": 6, "the rest": 2}, "shares_of_the_lowest_empty_state_percent": {"Bi 6p": 59, "O 2p": 14, "Ga 4p": 6, "Ga 4s": 6, "the rest": 15}}, "ground_state": {"method": "r²SCAN", "program": "our DFT code", "energy_above_hull_meV_per_atom": 0, "magnetic_order": "none"}, "notes_on_the_results": {"notes": ["The remaining notes are on the crystal's structure and ground state.", "The crystal's relaxation began in space group Pnma with 60 atoms in the primitive cell, and ended within 0.03 Å of the higher symmetry of space group Pbam.", "The ground state's band edges weren't searched for again with spin–orbit coupling, so its gap with that may be too wide.", "Without spin–orbit coupling, a wide gap in r²SCAN of an oxide of Bi is typically within about 10% of the measured edge of absorption."]}, "run_times": {"this_property": ["Our DFT code, r²SCAN single point with density of states (30 atoms, 60 k-points, 490-point k-mesh for the density of states): 47 s on 16 vCPUs (AMD EPYC)."]}}